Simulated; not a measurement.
{"what": "Modifying a surface, as before an etch: added F, on bare TiN(100)", "coverage": "16 F atoms in the cell, which is 22.4 per nm², or 2 for each (1×1) cell of the unreconstructed face", "series": "The coverage changes, through 1, 2, 4, 6, 8, 12 and 16 in the cell.", "method": "Plane-wave PAW DFT in our DFT code, with a smooth cutoff centred on 570 eV, a shifted 4×4 mesh, a dipole correction, and Gaussian smearing of 0.2 eV, extrapolated to zero. Slabs and gases were relaxed in r²SCAN+rVV10. RPBE and rev-vdW-DF2 are single points on the r²SCAN+rVV10 structures and lattice, and of those only rev-vdW-DF2 has dispersion. The cell keeps the untreated lattice, so a modified layer can be strained. Energies have no zero-point, thermal or spin–orbit terms, and none is a barrier. Each slab's energy had a search for lower electronic states, spin-polarised ones included. Each gas is the lowest of a few shapes, in each functional's own lowest spin, which needn't be the measured ground state.", "starting_surface": "Ti₃₂N₃₂, over 71.4 Å². The slab was cut from the bulk crystal, with 4 atomic layers. The lowest 2 are held at the bulk's places.", "search": "Basin hopping with short anneals, on the learned potentials PET-MAD-XS and PET-MAD-S (1.6), which have no spin, tried 27,015 structures, with the added atoms on the surface, in its bonds and beneath it. From the lowest, 200 more were tried on another learned potential. In at least one round the lowest there didn't count, as part of its layer had come off or stood too high. The lowest structures on like materials and with other added elements were also tried here, first on a learned potential. The surface's own atoms could move, but none was added or lost. A structure didn't count if a molecule had come off, if two like added atoms had bonded, if one lay among the held atoms, or if it stood over 6 Å above the starting top. DFT calculated 17 of them and relaxed 2, with PET-MAD-S choosing the optimiser's steps. DFT ranked them without spin, apart from the few that had a search for lower states, and then tried 13 of the others again with spin. The lowest in this cell needn't be the real surface's form, nor one that it can reach.", "known_errors": "This surface's values haven't been checked against measurements. On elemental metals, r²SCAN+rVV10 overbound 14 measured adatoms by a mean 12% of their bonds (0.41 eV), and RPBE erred by 5%. Against nine measured enthalpies of reactions among main-group gases, the bare electronic energies were off by a mean 2% (0.16 eV) in r²SCAN+rVV10, 8% in RPBE, 5% in rev-vdW-DF2 and 2% in HSE06. Against four of tungsten's fluorides, which also lack spin–orbit coupling, r²SCAN+rVV10 overbound by a mean 7% (0.9 eV). Removal energies haven't been checked against measurements, and aren't etch rates. They can jump by several eV between coverages, with how well the hole heals. Of about 1,600 whose remaining atoms another calculation also reached, a fifth were over 10% lower with the rest in its lowest known form. RPBE's removal energies can be far below the others'. In one test each on Si, TiN and HfO₂, relaxing the slabs in RPBE at its own volume raised them by 1, 5 and 19% (up to 0.65 eV), which closed under a fifth of that difference. A second search, twice as hard and from another seed, ended over 0.05 eV a cell above or below the first in 3 of 78 plain overlayers, and in 33 of 76 rebuilt layers. Those 33 differed by a median 3% of the mean reaction energy (0.04 eV), and four by over 10%. On the same structures and one k-point, VASP differed from our DFT code by a mean 0.7% in both 173 reaction energies (0.01 eV) and 100 removal energies (0.03 eV). Lower structures can still have been missed. A rebuilt layer's shift of levels depends on the structure that its search ended in, which all the methods share. In 76 such layers a second search moved it by a mean 22% (0.24 eV) in r²SCAN+rVV10, and by up to 2 eV, with a change of sign. It moved 78 plain overlayers' shifts by a mean 4%, and seven of those by 0.05 to 0.5 eV. We relaxed six structures on this face again in r²SCAN+rVV10, on a slab with two more free layers. That raised their mean reaction energies by 1 to 5% (0.05 to 0.13 eV), and moved their changes of the work function by at most 4%.", "doubts": ["Some of these results are doubtful; see the notes after them."], "lowest_structure_in_r²SCAN+rVV10": "Back bonds broken in the cell: 16. Added atoms that lie beneath a neighbour: 8. Atoms other than H, N, O, S and halogens that lie over 1.2 Å from the starting places that they best match: 8 Ti (up to 4.2 Å; 8 lifted by over 1.5 Å, and at most 4.2). With so many moved, another matching of the atoms could give far fewer broken and new bonds. The added atoms have parted a group of 32 of its own atoms from the rest, so which atom came from where is unsure.", "reaction_energies_eV (negative is downhill)": [{"reaction": "1/2 F₂(g) → F(surface)", "mean_from_the_starting_surface": {"r²SCAN+rVV10": -4.01, "RPBE": -3.53, "rev-vdW-DF2": -3.68}, "methods_on_its_sign": "they agree", "mean_from_12_to_16_in_the_cell": {"r²SCAN+rVV10": -3.99, "RPBE": -3.39, "rev-vdW-DF2": -3.7}}, {"reaction": "F(g) → F(surface)", "mean_from_the_starting_surface": {"r²SCAN+rVV10": -4.88, "RPBE": -4.51, "rev-vdW-DF2": -4.86}, "methods_on_its_sign": "they agree"}, {"reaction": "HF(g) → F(surface) + 1/2 H₂(g)", "mean_from_the_starting_surface": {"r²SCAN+rVV10": -1.2, "RPBE": -0.83, "rev-vdW-DF2": -0.97}, "methods_on_its_sign": "they agree"}], "taking_off_an_atom": {"about": "The energy to take one atom of the surface into the gas, alone or with ligands from within 5 Å. PET-MAD-S ranked up to 12 unlike atoms that have enough within that reach, mostly with only their own and the nearest others, and DFT relaxed what the easiest of those left behind. That had no further search, so each value is an upper bound on its reaction's energy in this cell. A lone atom was taken from a modified site. Bonds and moves are net changes, since a like atom can drop into the hole. Only these products were tried.", "from_this_surface": [{"leaves_as": "TiF(g)", "its_unpaired_electrons_in_r²SCAN+rVV10": 3, "energy_eV": {"r²SCAN+rVV10": 8.35, "RPBE": 7.14, "rev-vdW-DF2": 8.5}, "methods_on_the_sign": "they agree", "bonds_cut": {"Ti–N": 5}, "its_ligands": "It had 1 of its 1 ligand already.", "atoms_tried": 1, "largest_move_of_the_rest_Å": 0.18}, {"leaves_as": "TiF₄(g)", "its_unpaired_electrons_in_r²SCAN+rVV10": 0, "energy_eV": {"r²SCAN+rVV10": 3.12, "RPBE": 0.93, "rev-vdW-DF2": 2.58}, "methods_on_the_sign": "they agree", "bonds_cut": {"Ti–F": 3, "Ti–N": 5}, "its_ligands": "It had 1 of its 4 ligands, and took 3 from other atoms.", "atoms_tried": 1, "largest_move_of_the_rest_Å": 0.29}, {"leaves_as": "NF₃(g)", "its_unpaired_electrons_in_r²SCAN+rVV10": 0, "energy_eV": {"r²SCAN+rVV10": 12.86, "RPBE": 10.64, "rev-vdW-DF2": 11.74}, "methods_on_the_sign": "they agree", "bonds_cut": {"Ti–F": 3, "Ti–N": 5}, "net_bonds_gained_by_the_rest": {"Ti–F": 4}, "its_ligands": "It had none of its 3 ligands, and took 3 from other atoms.", "atoms_tried": 1, "largest_move_of_the_rest_Å": 2.79}], "from_the_starting_surface": [{"leaves_as": "Ti(g)", "its_unpaired_electrons_in_r²SCAN+rVV10": 4, "energy_eV": {"r²SCAN+rVV10": 8.52, "RPBE": 8.07, "rev-vdW-DF2": 9.17}, "methods_on_the_sign": "they agree", "bonds_cut": {"Ti–N": 5}, "atoms_tried": 1, "largest_move_of_the_rest_Å": 0.13}]}, "the_modified_layer": {"about": "All in r²SCAN+rVV10, as means over each group. For the surface's own atoms, two numbers are the values before and after the modification. Bonds are judged by distance. A back bond joins two of the starting surface's atoms, other than H and terminal groups, and counts as broken once it's 25% longer or another atom has gone into it. ICOHP (more negative for a stronger covalent bond, and not a bond energy) and the bond order ICOBI come from our DFT code's own, still provisional projection, and compare only between bonds of the same elements. Bader's charges are left out where their basins are in doubt. Löwdin's depend on the projection, and show only trends.", "added_atoms": [{"atoms": "8 F, bonded to 2 Ti, with at least one of those over 0.6 Å above it", "height_over_those_Å": 0.0, "Bader_charge_e": -0.75, "Löwdin_charge_e": -0.48, "F–Ti": {"length_Å": 1.975, "ICOHP_eV": -3.44, "ICOBI": 0.38}}, {"atoms": "8 F, bonded to 1 Ti", "height_over_those_Å": 1.74, "Bader_charge_e": -0.57, "Löwdin_charge_e": -0.33, "F–Ti": {"length_Å": 1.745, "ICOHP_eV": -6.72, "ICOBI": 1.0}}], "lowest_and_highest_added_atom_over_the_starting_top_Å": [-2.29, 3.73], "mean_distance_to_the_nearest_like_added_atom_Å": {"F": 2.99}, "the_surface's_atoms": [{"atoms": "16 Ti, bonded to 1 F of the added atoms", "rise_Å": -0.08, "Bader_charge_e": [1.83, 2.05], "change_of_Löwdin_charge_e": 0.22, "back_bonds_an_atom": {"before": 5.5, "kept": 5.0, "broken": 0.5}, "kept_back_bonds": {"to": "N", "length_Å": [2.102, 2.103], "ICOHP_eV": [-3.36, -3.49], "ICOBI": [0.513, 0.56]}}, {"atoms": "8 lifted Ti, bonded to 1 F of the added atoms", "rise_Å": 4.16, "Bader_charge_e": [1.78, 2.12], "change_of_Löwdin_charge_e": 0.37, "back_bonds_an_atom": {"before": 6.0, "kept": 5.0, "broken": 1.0}, "kept_back_bonds": {"to": "N", "length_Å": [2.123, 2.15], "ICOHP_eV": [-3.09, -3.02], "ICOBI": [0.429, 0.474]}}], "broken_back_bonds_in_the_cell": 16}, "levels_eV": {"work_function_before_and_after": {"r²SCAN+rVV10": [2.8, 7.62], "RPBE": [2.63, 7.27], "rev-vdW-DF2": [3.19, 7.63]}, "its_change": {"r²SCAN+rVV10": 4.82, "RPBE": 4.64, "rev-vdW-DF2": 4.44}}, "other_structures": {"others_that_r²SCAN+rVV10_relaxed_to_within_0.01_to_0.2_eV_a_cell": 0, "some_with_other_sites_or_bonds (which needn't be the next lowest)": [{"r²SCAN+rVV10_energy_above_this_one_eV_a_cell": 0.28, "added_atoms": "8 F bonded to 2 Ti, with at least one of those over 0.6 Å above it; 5 F bonded to 1 Ti; 3 F bonded to 2 Ti. Broken bonds of the surface's own: 20."}]}, "structure": {"about": "Relaxed in r²SCAN+rVV10, in Cartesian Å, and without its 16 deepest atoms.", "cell": [[8.449, 0.0, 0.0], [0.0, 8.449, 0.0], [0.0, 0.0, 26.0]], "added": ["F 8.45 6.34 12.12", "F 2.11 4.22 12.12", "F 8.45 2.11 12.12", "F 6.34 4.22 12.12", "F 4.22 2.11 12.12", "F 2.11 0.00 12.11", "F 4.22 6.34 12.11", "F 6.34 0.00 12.11", "F 2.11 2.11 6.09", "F 2.11 6.34 6.09", "F 0.00 4.22 6.09", "F 0.00 0.00 6.09", "F 4.22 8.45 6.09", "F 6.34 2.11 6.09", "F 4.22 4.22 6.09", "F 6.34 6.34 6.09"], "others": ["Ti 8.45 2.11 10.37", "Ti 2.11 4.22 10.37", "Ti 2.11 8.45 10.37", "Ti 4.22 2.11 10.37", "Ti 6.34 8.45 10.37", "Ti 6.34 4.22 10.37", "Ti 8.45 6.34 10.37", "Ti 4.22 6.34 10.37", "N 4.22 8.45 10.08", "N 6.34 2.11 10.08", "N 6.34 6.34 10.08", "N 8.45 8.45 10.08", "N 2.11 2.11 10.08", "N 8.45 4.22 10.08", "N 2.11 6.34 10.08", "N 4.22 4.22 10.08", "N 2.11 8.45 8.15", "N 4.22 6.34 8.15", "N 8.45 2.11 8.15", "N 2.11 4.22 8.15", "N 6.34 4.22 8.15", "N 8.45 6.34 8.15", "N 4.22 2.11 8.15", "N 6.34 8.45 8.15", "Ti 2.11 2.11 8.06", "Ti 2.11 6.34 8.06", "Ti 6.34 2.11 8.06", "Ti 0.00 4.23 8.06", "Ti 4.22 4.22 8.06", "Ti 8.45 8.44 8.06", "Ti 4.23 0.00 8.06", "Ti 6.33 6.33 8.06", "Ti 4.22 4.22 4.11", "Ti 6.34 6.34 4.11", "Ti 4.22 0.00 4.11", "Ti 6.34 2.11 4.11", "Ti 0.00 4.22 4.11", "Ti 2.11 6.34 4.11", "Ti 0.00 0.00 4.11", "Ti 2.11 2.11 4.11", "N 6.34 4.22 4.11", "N 0.00 6.34 4.11", "N 6.34 0.00 4.11", "N 0.00 2.11 4.11", "N 2.11 4.22 4.11", "N 4.22 6.34 4.11", "N 2.11 0.00 4.11", "N 4.22 2.11 4.11"]}, "notes_on_the_results": {"doubts": ["An added atom is bonded to a held one, so the slab is thin for this layer.", "In r²SCAN+rVV10 the work function of the slab's held back has moved by -0.43 eV (17%), so the slab is thin for this layer."]}, "run_times": ["r²SCAN+rVV10 relaxation of the starting surface in our DFT code, with other functionals' single points (64 atoms): 906 s on 16 vCPUs (AMD EPYC).", "r²SCAN+rVV10 relaxations of a gas in our DFT code, with other functionals' single points, 8 runs (1 to 5 atoms): 29 to 1,892 s each on 8 vCPUs (AMD EPYC).", "relaxations with the treatment undone, on the learned potential PET-MAD-S (1.6): 21 s on 32 vCPUs (AMD EPYC).", "r²SCAN+rVV10 relaxations of the surfaces that products leave behind, in our DFT code, with other functionals' single points, 2 runs (63 to 76 atoms): 399 to 2,064 s each on 32 vCPUs (AMD EPYC).", "basin hopping on the learned potentials PET-MAD-XS and PET-MAD-S (1.6), 2 runs (80 atoms): 2,435 to 2,797 s each on 16 vCPUs (AMD EPYC).", "random changes to structures, with no calculation: 9 s on 4 vCPUs (AMD EPYC).", "relaxations with a learned potential, and not DFT, 3 runs (80 atoms): 1 to 25 s each on one shared H100.", "r²SCAN+rVV10 relaxations of a coverage's candidates in our DFT code, with other functionals' single points, 2 runs (80 atoms): 1,860 to 2,054 s each on 32 vCPUs (AMD EPYC)."]}